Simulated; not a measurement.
{"formula": "La2Cu6Si3", "space_group": "P-62m", "property": "relaxed structure and formation energy", "method": {"name": "r²SCAN", "program": "dft", "known_error": "On alloys and other crystals with few anions or none in our tests, it missed measured formation enthalpies by 0.05 eV per atom and volumes by 1.5% on average. Its competing phases and elements may have used any of our builds. Put on one zero, their energies agreed within 0.13 meV per atom in nine of ten, but about one magnetic run in fifty ended in another state."}, "notes": ["A learned potential took the relaxation's first steps, and DFT finished it. No distortion of lower symmetry was looked for, except any that an order of spins or orbitals brings, so the crystal may be unstable against one.", "The hull is built from a list of measured and predicted phases of these elements, in the same method. Most of those were relaxed by a learned potential and then loosely by DFT, which in a few left the potential's cell as it was.", "In our tests the cohesive energies of 22 transition metals missed by 0.4 eV per atom on average, and a compound carries its elements' errors in proportion.", "The states at the Fermi level are averaged over about 0.1 eV.", "A label such as Cu1 counts that element's sites, in the structure's order.", "The formation energy is relative to double hcp La, fcc Cu and diamond Si.", "Our list of phases has no other structure of this formula, so none was compared."], "structure": {"cell": {"a": 7.306, "c": 4.091}, "sites": [["La", "2c", "1/3", "2/3", 0], ["Cu", "3f", 0.1925, 0, 0], ["Cu", "3g", 0.6997, 0, 0.5], ["Si", "3g", 0.3512, 0, 0.5]], "relaxed_in": "r²SCAN", "before_relaxation": {"source": "a calculated one from the Alexandria database", "space_group": "P-62m", "cell": {"a": 7.36, "c": 4.083}, "sites": [["La", "2c", "1/3", "2/3", 0], ["Cu", "3f", 0.1935, 0, 0], ["Cu", "3g", 0.7, 0, 0.5], ["Si", "3g", 0.355, 0, 0.5]]}}, "values": {"formation_energy_eV_per_atom": -0.351, "energy_above_hull_meV_per_atom": 116, "cohesive_energy_eV_per_atom": 4.46, "band_gap_eV": 0.0, "states_at_fermi_level_per_eV_per_atom": 0.54, "unenhanced_sommerfeld_coefficient_mJ_per_K2_per_mol_of_atoms": 1.26, "density_g_per_cm3": 6.53, "volume_Å3_per_atom": 17.19, "magnetic_order": "none", "dimensions_of_bonding": 3, "is_polar": false, "nearest_neighbours_Å": {"Cu–Si": 2.35, "La–Cu": 3.08}, "neighbours": {"La": "9 Cu (3 at 3.08 and 6 at 3.28 Å) and 6 Si at 3.13 Å", "Cu1": "2 Si at 2.35 Å, 6 Cu (2 at 2.44 and 4 at 2.81 Å) and 2 La at 3.08 Å", "Cu2": "3 Si (2 at 2.40 and 1 at 2.55 Å), 4 Cu at 2.81 Å and 4 La at 3.28 Å", "Si": "5 Cu (2 at 2.35, 2 at 2.40 and 1 at 2.55 Å) and 4 La at 3.13 Å"}, "lowest_mixture_of_other_formulas": [{"formula": "LaCu2Si2", "space_group": "I4/mmm", "share_of_atoms": 0.437, "formation_energy_eV_per_atom": -0.615, "structure_is_from": "the Materials Project"}, {"formula": "LaCu13", "space_group": "Fm-3c", "share_of_atoms": 0.294, "formation_energy_eV_per_atom": -0.077, "structure_is_from": "the Materials Project"}, {"formula": "La3Cu4Si4", "space_group": "Immm", "share_of_atoms": 0.269, "formation_energy_eV_per_atom": -0.652, "structure_is_from": "Alexandria"}], "energy_above_that_mixture_meV_per_atom": 116}, "notes_on_the_results": {"notes": ["No lower state came from starting with parallel spins."]}, "run_times": {"relaxation_and_ground_state": ["The learned potential PET-MAD, first guess at the structure, which DFT may not use (11 atoms): 12 s on 4 vCPUs (AMD EPYC).", "r²SCAN single point, 5 runs (11 atoms): from 20 s (225 k-points, light settings) to 45 s (225 k-points, spin-polarised, light settings) on 4 vCPUs (Intel Xeon), summing to 2.8 min.", "r²SCAN relaxation (11 atoms, 225 k-points, 5 steps): 35 s on 4 vCPUs (Intel Xeon).", "r²SCAN single point with band energies (11 atoms, 360 k-points, bands at 120 k-points): 12 s on 16 vCPUs (AMD EPYC).", "Together these used 18 vCPU-minutes."]}}